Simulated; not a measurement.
{"formula": "Ba2Ir2Al3", "space_group": "C2/m", "property": "optical response and colour of a metal", "method": {"name": "r²SCAN", "program": "dft", "known_error": "In our tests on 21 metals, its reflectance near 633 nm missed the measured one by 4 percentage points in the median, but by 19 to 28 in copper, TiN and AuAl₂, and in an earlier test by 38 in VN."}, "notes": ["The spectrum is that of independent particles, without local fields or spin–orbit coupling. The free electrons' damping isn't calculated, but taken as 0.1 eV. The transitions between bands are smeared by 0.1 eV, and their lifetimes, which would smooth peaks and dips, are left out.", "A reflectance is a flat surface's at normal incidence, and the colour is that of its mirror reflection in daylight. They and ε are means over polarisations. The film is free-standing and has that mean ε, and the sunlight is AM1.5G. The sphere is far smaller than the wavelength, and a value for a range is a mean over photon energy.", "The lowest plasmon is taken as the first energy at which ε₁ rises through zero with an ε₂ under 2, or under 5 if that zero is sharp. The strongest peak of energy loss can lie far higher. Over 8 eV ε₁ often grazes zero, so the plasmon can be many eV wide, and another zero could have counted. Its energy hasn't been tested against measurement."], "structure": {"cell": {"a": 11.958, "b": 4.142, "c": 7.897, "beta": 123.09}, "sites": [["Ba", "4i", 0.3604, 0, 0.2403], ["Ir", "4i", 0.3845, 0, 0.7866], ["Al", "2a", 0, 0, 0], ["Al", "4i", 0.1647, 0, 0.4306]], "relaxed_in": "r²SCAN", "starting_structure": "a calculated one from the Alexandria database"}, "values": {"unscreened_plasma_energy_of_free_electrons_eV": 3.01, "least_unscreened_plasma_energy_over_polarisations_eV": 2.44, "polarisation_of_plasmon_and_onset": "in the direction in which the crystal conducts best", "lowest_plasmon_eV": 11.92, "interband_onset_eV": null, "reflectance_percent": {"450 nm": 42, "550 nm": 48, "633 nm": 51, "650 nm": 51}, "permittivity_at_633_nm": {"ε1": -2.0, "ε2": 12}, "interband_ε2": {"0.5 eV": 55, "0.75 eV": 50, "1 eV": 31, "1.25 eV": 27, "1.5 eV": 19, "2 eV": 12, "3 eV": 9.7, "5 eV": 5.4}, "plasmonic_quality_−ε1/ε2_at_633_nm": 0.17, "colour_CIELAB": {"L*": 75, "a*": 1, "b*": 6, "C*": 6}, "sunlight_absorbed_by_an_opaque_piece_percent": 46, "daylight_through_a_10_nm_film_percent": 38, "width_of_hyperbolic_range_eV": 0.0, "absorption_of_a_small_sphere_in_water_um2_per_um3": {"400 to 700 nm": 21, "700 to 1350 nm": 6.4}, "mean_interband_ε2_from_800_to_2500_nm": 35}, "ground_state": {"method": "r²SCAN", "program": "dft", "energy_above_hull_meV_per_atom": 66, "magnetic_order": "none"}, "notes_on_the_results": {"notes": ["The free electrons' plasma energy is 3.01 eV (3.8 along b, 2.6 at 17° from c and 2.4 at 50° from a). The plasmon is given for light polarised in the direction in which the crystal conducts best. That polarisation's ε₁ first rises through zero at 0.48 eV, but with an ε₂ of 108 that is too damped to count as a plasmon. The lowest zero that is sharp, or has little loss, is the plasmon at 11.92 eV.", "For light polarised in the direction in which the crystal conducts best, the ε₂ of the transitions between bands is already over 1 at 0.3 eV, the lowest energy that is looked at, so no onset is given. A clear window, in which it stays under 1 just above the plasmon, is looked for only where the plasmon lies under 5 eV.", "At 633 nm, by axis, ε is −13 + 11i along b, 3.0 + 12i at 18° from a and 3.7 + 12i at 15° from c. Depending on the polarisation, the reflectance runs from 36 to 72%, a contrast of 35 points by the unrounded values.", "The absorption of a small sphere of it in water has no strong, clear peak between 0.5 and 5 eV, but rises to 76 μm² per μm³ by 5 eV. The sphere's plasmon needs ε₁ near −3.5 and a small ε₂.", "From 0.46 eV to 7.22 eV, ε₁ is negative for one polarisation and positive for another. But to count as hyperbolic it has to be larger in size than ε₂ in both, and no such range is 0.05 eV wide. Within that stretch it comes nearest at 2.56 eV, where ε is −5.1 + 8.2i along b and 5.2 + 9.5i at 14° from a."]}, "run_times": {"this_property": ["r²SCAN single point with independent-particle optics (7 atoms, 432 k-points, 216-point k-mesh for the optics, 100 bands, k·p interpolation between the k-points): 2.4 min on 4 vCPUs (Intel Xeon)."]}}